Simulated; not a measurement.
{"formula": "FeI2", "space_group": "C2/m", "property": "phonon spectrum", "method": {"name": "harmonic phonons by finite displacements in r²SCAN+U+rVV10", "program": "The DFT code for the forces and phonopy 4.13 for the interpolation, with our own scripts for the force constants and sums", "known_error": "In our tests of r²SCAN on magnetic insulators, mostly with a U, the highest optical frequency at Γ, without any longitudinal shift, was typically 1% from the measured one and at worst 35% (17 crystals), and the entropy, which lacks the spins' part, up to 22% too low (4)."}, "notes": ["The force constants are from frozen waves at 8 distinct wavevectors, on a superlattice that is at least 8 Å across.", "Its magnetic state has less symmetry than its space group, as has any distortion that comes with it, which can split modes, and where it makes two kinds of one named point, the softer is listed.", "The LO–TO splitting is from Born charges and ε∞ found by perturbation theory with PBEsol+U, on the crystal as relaxed in PBEsol+U, with a U of 3.5 eV on Fe, so the longitudinal modes and the highest frequency are less sure than the rest.", "The optical frequencies at Γ are without the shift of the longitudinal modes.", "The sums over the modes are given whether or not the crystal survives to each temperature, and leave out anharmonicity, thermal expansion and the spins' part.", "An instability between the calculated wavevectors could be missed, as could a weak one to a uniform strain.", "The Debye temperature is that of a Debye spectrum with the same mean frequency, and can lie far from the usual one, which rests on the sound waves.", "The dispersion's lines are in the reciprocal axes of the conventional cell, and run from Γ up to the wave that doubles the primitive cell. A point with * is interpolated, which is least sure for the lowest branches, and can make a real mode imaginary. At ζ = 0 the longitudinal modes have their shift for that direction. On a superlattice under 10 Å across, a low mode with * can be off by half or more, as one was in our test of HfVGe. The moments make some equivalent directions unlike. Each line is only one of those, and its indices don't say which.", "Wavevectors q are in the reciprocal axes of the conventional cell.", "The values leave out spin–orbit coupling.", "The remaining notes are on the crystal's structure and ground state.", "In our tests on five chlorides and bromides, the gap in r²SCAN with a U was up to 1.5 eV too narrow.", "With spin–orbit coupling a gap in r²SCAN+U+rVV10 is usually too narrow, so it needn't be nearer the real one than the gap without.", "r²SCAN+U+rVV10 can choose the wrong magnetic order, or give one to a crystal that really has none.", "With a U, an order of the d orbitals can distort a crystal far more than it really does."], "caution": "Some of these results are doubtful; see the notes after them.", "values": {"has_imaginary_modes": false, "highest_frequency_cm-1": 197, "optical_frequencies_at_gamma_cm-1": [68, 70, 118, 126, 128, 184], "highest_longitudinal_frequency_at_gamma_cm-1": 195, "frequencies_at_zone_boundary_cm-1": {"q = (0, 0, 1/2)": [18, 18, 36, 65, 66, 112, 128, 129, 197], "q = (1, 0, 1/2)": [59, 62, 70, 85, 88, 118, 128, 135, 176], "q = (1/2, 1/2, 1/2)": [60, 63, 70, 79, 94, 118, 127, 135, 180], "q = (1, 0, 0)": [62, 64, 68, 84, 87, 118, 129, 136, 178], "q = (1/2, 1/2, 0)": [64, 66, 68, 81, 92, 116, 127, 135, 183]}, "dispersion_cm-1": {"(ζ, 0, 0)": {"ζ = 0": [0, 0, 0, 68, 70, 118, 126, 160, 188], "ζ = 1/4*": [13, 19, 39, 71, 77, 115, 126, 162, 182], "ζ = 1/2*": [34, 37, 71, 72, 92, 111, 127, 155, 175], "ζ = 3/4*": [52, 54, 70, 84, 95, 113, 129, 139, 177], "ζ = 1": [62, 64, 68, 84, 87, 118, 129, 136, 178]}, "(0, ζ, 0)": {"ζ = 0": [0, 0, 0, 68, 70, 118, 128, 173, 184], "ζ = 1/4*": [18, 38, 59, 75, 83, 113, 127, 172, 174], "ζ = 1/2*": [44, 75, 81, 83, 91, 109, 127, 161, 163], "ζ = 3/4*": [56, 76, 77, 89, 91, 112, 131, 142, 168], "ζ = 1": [62, 64, 68, 84, 87, 118, 129, 136, 178]}, "(0, 0, ζ)": {"ζ = 0": [0, 0, 0, 68, 70, 118, 126, 129, 192], "ζ = 1/8*": [6, 7, 13, 68, 69, 117, 126, 129, 193], "ζ = 1/4*": [12, 13, 25, 67, 68, 115, 127, 129, 195], "ζ = 3/8*": [16, 17, 33, 65, 67, 113, 127, 129, 196], "ζ = 1/2": [18, 18, 36, 65, 66, 112, 128, 129, 197]}}, "density_of_states": {"bin_width_cm-1": 10, "percent_of_modes": [0, 1, 2, 3, 4, 7, 7, 15, 7, 8, 3, 8, 8, 7, 4, 3, 2, 7, 3, 0]}, "mean_frequency_cm-1": 100, "mean_frequency_by_element_cm-1": {"Fe": 131, "I": 85}, "debye_temperature_of_the_mean_frequency_K": 192, "widest_gap_cm-1": 7, "branch_groups": [{"branches": 6, "range_cm-1": [0, 119], "kinetic_energy_percent": {"I": 88, "Fe": 12}}, {"branches": 3, "range_cm-1": [126, 197], "kinetic_energy_percent": {"Fe": 76, "I": 24}}], "zero_point_energy_meV_per_atom": 18.6, "vibrational_free_energy_meV_per_atom": {"50 K": 17, "100 K": 9, "200 K": -21, "298 K": -64, "600 K": -238, "1000 K": -529}, "vibrational_entropy_J_per_K_mol_atoms": {"50 K": 8.8, "100 K": 20.9, "200 K": 36.5, "298 K": 46.1, "600 K": 63.3, "1000 K": 76.0}, "isochoric_heat_capacity_J_per_K_mol_atoms": {"50 K": 13.6, "100 K": 20.7, "200 K": 23.7, "298 K": 24.4, "600 K": 24.8, "1000 K": 24.9}, "isochoric_specific_heat_at_298_K_J_per_g_K": 0.236, "mean_on_site_force_constant_N_per_m": {"Fe": 63, "I": 62}, "rms_displacement_along_one_axis_at_298_K_Å": {"Fe": 0.144, "I": 0.136}, "rms_displacement_along_one_axis_at_0_K_Å": {"Fe": 0.054, "I": 0.044}, "rms_displacement_by_axis_at_298_K_Å": {"Fe": {"a": 0.124, "b": 0.129, "c": 0.174}, "I": {"a": 0.123, "b": 0.13, "c": 0.152}}}, "measured": ["Measured on FeI2 (P-3m1): heat capacity 20.12 cal/(mol K), or 28.06 J/(K·mol of atoms) (298 K).", "Measured on FeI2 (P-3m1): heat capacity 20.12 cal/(mol K) (298 K).", "Measured on FeI2 (CdI2 type (I), P-3m1): standard entropy 40 cal/(mol K) (298 K).", "Measured on FeI2 (P-3m1): standard entropy 167.36 J/(mol K).", "Measured on FeI2 (P-3m1): standard entropy 170 J/(mol K) (298 K)."], "structure": {"cell": {"a": 6.956, "b": 4.119, "c": 6.773, "beta": 90.5}, "sites": [["Fe", "2a", 0, 0, 0], ["I", "4i", 0.3326, 0, 0.2397]], "relaxed_in": "r²SCAN+U+rVV10 (U = 2.5 eV on Fe)", "starting_structure": "a calculated one from the Materials Project"}, "ground_state": {"method": "r²SCAN+U+rVV10", "program": "dft", "energy_above_hull_meV_per_atom": 0, "magnetic_order": "antiferromagnetic"}, "notes_on_the_results": {"notes": ["The zone's boundary is listed only where a wave doubles the cell. The softest mode there has 81% of its kinetic energy on I and 19% on Fe, and moves the atoms mostly along a.", "The displacements are rough, since they rest on long waves that slide layers, chains or molecules past one another.", "The forces are those of its calculated antiferromagnetic order at 0 K.", "Its d or f orbitals are ordered, and how its modes split depends on which of their states the search found.", "The remaining notes are on the crystal's structure and ground state.", "The crystal's relaxation began in space group P-3m1 with 3 atoms in the primitive cell, and didn't keep that symmetry.", "An estimate puts this formula's other structure higher. It rests on a stored DFT result in the DFT code's r²SCAN+U, shifted by a fit to the scale of the DFT code's r²SCAN+U+rVV10. Only the shift depends on a structure that a learned potential relaxed.", "In rougher runs, whose k-points may differ, another magnetic order lies only 1.5 meV per Fe below the one that is given, and has a gap in r²SCAN+U+rVV10 that is about 0.4 eV narrower."]}, "run_times": {"this_property": ["r²SCAN+U+rVV10 single point, 55 runs (spin-polarised): from 17 s (6 atoms, 128 k-points) to 87 s (12 atoms, 64 k-points) on 16 vCPUs (AMD EPYC), summing to 48 min.", "PBEsol+U single point, 4 runs (6 atoms, spin-polarised): from 7 s (36 k-points, light settings) to 17 s (54 k-points) on 4 vCPUs, summing to 48 s.", "PBEsol+U search for the lowest filling of the orbitals, 2 runs (6 atoms, 16 k-points, spin-polarised, light settings): 11 to 75 s each on 4 vCPUs (Intel Xeon).", "PBEsol+U relaxation (6 atoms, 54 k-points, spin-polarised, 7 steps): 29 s on 4 vCPUs (AMD EPYC).", "PBEsol+U relaxation (6 atoms, 240 k-points, spin-polarised, 4 steps): 20 s on 16 vCPUs (AMD EPYC).", "PBEsol+U single point with band energies, 2 runs (6 atoms, 240 k-points, spin-polarised): 13 s (bands at 45 k-points) and 15 s (bands at 200 k-points) on 16 vCPUs (AMD EPYC).", "PBEsol+U DFPT permittivity and Born charges with their ground state (6 atoms, 128 k-points, 240-point k-mesh for the field's response in a reduced basis, 432-point k-mesh for the sum of the electric susceptibility, spin-polarised): 3.0 min on 16 vCPUs (AMD EPYC).", "phonopy, phonon spectrum and thermal properties from given force constants (3 atoms): 2 s on 4 vCPUs (AMD EPYC).", "phonopy, phonon density of states from given force constants (3 atoms): 1 s on 4 vCPUs (AMD EPYC).", "phonopy, phonon dispersion from given force constants (3 atoms): 2 s on 4 vCPUs (AMD EPYC).", "Together these used 14 vCPU-hours."]}}